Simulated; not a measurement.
{"formula": "AgCrF4", "space_group": "Pmna", "property": "orbital make-up of the electronic states", "method": {"name": "r²SCAN+U (U = 1 eV on Cr), with Löwdin's projections of the states", "program": "our DFT code", "known_error": "In our tests on eleven compounds of Cr to Ni, VASP's U, which acts on other orbitals than our DFT code's, gave the d states 1 to 9 points more of the valence edge, in one made the lowest empty state another band's, and moved the d states' centre up by up to 0.4 eV and the anion's p down by up to 0.6 in the five where those were compared, while another choice of orbitals often changes a share by 10 to 60% of itself."}, "notes": ["Our DFT code projects the states on free atoms' orbitals, made orthogonal by Löwdin's method, and our own script averages over energy, so counts and shares are approximate.", "A shell's centre is the mean energy of the middle 80% of its filled states, over all its element's atoms, and its marks are the means around their 10% and 90% points. Its count includes its share of the bonds, so a formally empty shell has one too.", "What a shell has below the lowest energy that is counted, as in the 2s bands of N, O and F, is left out, so its count can be short.", "Energies are from the valence-band top, and states are counted down to −12 eV. A shell may have gaps between its marks, so its centre is a mean and needn't be a level. Weight in a distant band can pull a mark far out, and the centre too.", "The U lowers the filled states of the shell that it acts on and raises the empty ones, so these figures depend on its size.", "The shares of the highest filled and the lowest empty state are means over any states that are degenerate with them. Those within 0.3 eV can differ, since a flatter band nearby can outweigh that state.", "The rest of the states lies in shells that aren't named, such as most elements' outer s, or in no orbital, as between the atoms. Most metals' empty p shells aren't projected on, so their neighbours' counts and shares take in part of that weight.", "The remaining notes are on the crystal's structure and ground state.", "In our tests on five chlorides and bromides, the gap in r²SCAN with a U was up to 1.5 eV too narrow. We have tested no fluoride, whose gap may be several eV too narrow.", "r²SCAN+U can choose the wrong magnetic order, or give one to a crystal that really has none."], "structure": {"cell": {"a": 5.291, "b": 5.898, "c": 5.066}, "sites": [["Ag", "2a", 0, 0, 0], ["Cr", "2c", 0.5, 0.5, 0], ["F", "4g", 0.25, 0.3963, 0.25], ["F", "4h", 0, 0.2053, 0.638]], "relaxed_in": "r²SCAN+U (U = 1 eV on Cr)", "starting_structure": "a calculated one from the Open Quantum Materials Database"}, "values": {"filled_shells": {"Ag 4d": {"electrons_per_atom": 9.9, "centre_eV": -1.01, "lower_mark_eV": -2.3, "upper_mark_eV": -0.3}, "Cr 3d": {"electrons_per_atom": 3.8, "centre_eV": -2.77, "lower_mark_eV": -6.1, "upper_mark_eV": -0.6}, "F 2p": {"electrons_per_atom": 5.6, "centre_eV": -4.41, "lower_mark_eV": -6.1, "upper_mark_eV": -2.4}}, "shares_within_0.3_eV_of_the_valence_band_top_percent": {"Ag 4d": 69, "F 2p": 18, "Cr 3d": 7, "the rest": 6}, "shares_within_0.3_eV_of_the_conduction_band_bottom_percent": {"Cr 3d": 79, "F 2p": 11, "the rest": 10}, "shares_of_the_highest_filled_state_percent": {"Ag 4d": 55, "F 2p": 24, "Cr 3d": 17, "the rest": 4}, "shares_of_the_lowest_empty_state_percent": {"Cr 3d": 83, "F 2p": 7, "the rest": 9}}, "ground_state": {"method": "r²SCAN+U", "program": "our DFT code", "energy_above_hull_meV_per_atom": 31, "magnetic_order": "antiferromagnetic"}, "run_times": {"this_property": ["Our DFT code, r²SCAN+U single point with density of states (12 atoms, 5×5×5 k-mesh, 1,210-point k-mesh for the density of states, spin-polarised): 39 s on 16 vCPUs (AMD EPYC)."]}}